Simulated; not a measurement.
{"material": "P6₃/mmc MnAs(10-10) on Pnma FeB(001)", "family": "joints between two conductors", "design": {"substrate": "FeB", "film": "MnAs", "fit": 1}, "method": "One abrupt interface between two stoichiometric slabs in vacuum, at 0 K, with the film strained to the substrate. Indices are on the axes of each space group's standard setting. Each crystal was relaxed beforehand in r²SCAN+rVV10 in VASP. The learned potential PET-MAD ranked its faces and endings, and with D3 chose the arrangement, and but for magnetic metals and some other magnets set the film's thinning and inner displacements and each slab's far face, which DFT holds as they are. r²SCAN+rVV10 in our DFT code (PAW, 480 eV, dipole correction) relaxed up to 6 Å on each side of the interface, and the same atoms of each slab alone, for up to three pairs of endings. The values are those of the pair whose joined cell has the lowest energy in that DFT, once their unlike far faces are allowed for. The joined cells have the same atoms, and what one far face costs more than another is taken from single points of the same method, on slabs as wide as one repeat of the ending, which have those far faces, as the potential relaxed them, under the same top.", "check_against_measurements": {"summary": "The works were compared with published values for 30 pairs. The 6 pairs of solid elements, whose values rest on estimated surface energies, were 0.27 J/m² off (root mean square), but the 24 of a metal on a carbide, nitride or boride, mostly measured as liquid drops and then raised by 28% (the median by which the solid metals' calculated surface energies exceed their liquids' measured surface tensions), were 1.3 J/m² too high on average, and their differences hardly beat predicting none (1.15 against 1.26 J/m²). The work functions of 41 faces, nearly all of elements, were 0.31 eV off, and 0.11 eV too low on average. Works between other compounds, and the distance, are unchecked. About a fifth of the library was added after this comparison: most of its magnets, ordered alloys and semimetals, every crystal of over 24 atoms, and those with Pr, Nd or a noble gas.", "properties": {"work of separation": {"bar": "missed, with an error in a change of 1.18 J/m², against a bar of 0.45 and 1.44 for predicting no change", "least_change_taken_as_resolved": "1.45 J/m²"}, "contact potential": {"bar": "missed, with an error in a change of 0.41 eV, against a bar of 0.30 and 0.82 for predicting no change", "least_change_taken_as_resolved": "0.45 eV"}}}, "warnings": ["r²SCAN often makes a magnetic metal's moments too large, as it may FeB's.", "r²SCAN often makes a magnetic metal's moments too large, as it may MnAs's.", "Only one relative direction of the two magnets' spins was tried, with their net moments parallel.", "Nothing tests how far the two crystals would react in time, or whether this interface could be grown. Other faces, endings or oxygen contents can give very different values."], "caution": "Some of these results are doubtful; see the notes after them.", "substrate": {"formula": "FeB", "space_group": "Pnma", "lattice_lengths_A": [5.477, 2.916, 4.067], "face": "(001)", "cells_in_the_ending": 1, "outer_planes_before_relaxing": "FeB, FeB at 1.0 Å, FeB at 2.0 Å, FeB at 3.0 Å", "on_the_relaxed_bare_face": "each element's outermost atom lies at a depth of 0.0 Å for B and 0.0 Å for Fe", "bare_work_function_eV": 4.68}, "film": {"formula": "MnAs", "space_group": "P6_3/mmc", "lattice_lengths_A": [3.736, 3.736, 5.686], "face": "(10-10)", "cells_in_the_ending": 1, "outer_planes_before_relaxing": "As, Mn₂ at 1.1 Å, As at 2.2 Å", "on_the_relaxed_bare_face": "each element's outermost atom lies at a depth of 0.0 Å for As and 1.1 Å for Mn", "note": "The lattice lengths are the unstrained crystal's, and the bare levels the strained film's.", "bare_work_function_eV": 4.91}, "fit": "3 cells of MnAs(10-10) on 4 of FeB(001), with [0001] along [010], in 63.9 Å² and 144 atoms; the film is strained by +2.6% and −2.3% in the plane and −0.2% along its normal", "values": {"work_of_separation_J_per_m2": 1.85, "shortest_distance_across_A": 2.02, "contact_potential_eV": 0.23}, "standard_errors": {}, "definitions": {"work_of_separation_J_per_m2": "The energy to part the interface into two relaxed slabs, with the film still strained.", "shortest_distance_across_A": "The shortest distance between an atom of the substrate and one of the film.", "contact_potential_eV": "The film's work function less the substrate's, on the bare faces that join."}, "search": ["the learned potential PET-MAD, with D3's dispersion, relaxed 32 placings of 2 pairs of endings, and has a work of separation of 2.78 J/m² for this one", "FeB ends, before relaxing and in one cell of its face, in FeB, FeB at 1.0 Å, FeB at 2.0 Å, FeB at 3.0 Å", "MnAs ends, before relaxing and in one cell of its face, in As, Mn₂ at 1.1 Å, As at 2.2 Å", "the potential has no spin, and was given Cr in place of Fe and V in place of Mn", "in the search, magnetic FeB kept its bulk's structure throughout", "in the search, magnetic MnAs kept its bulk's structure throughout"], "other_endings": ["in the same DFT with FeB ending in FeB, FeB at 1.1 Å, FeB at 2.0 Å, which ranks 0.31 J/m² behind: contact potential +0.19 eV and work of separation 1.80 J/m², with a bare work function of 4.72 eV for FeB and As–B nearest across (its joined cell's furthest atom, of Mn, moved 0.46 Å)"], "bonding": "shortest distance across 2.02 Å (As–B, the film's atom first); contacts within 1.17 times their covalent radii and 0.7 Å of both atoms' shortest: As–B 3.1 per nm² at 2.02–2.24 Å, As–Fe 12.5 per nm² at 2.35–2.83 Å, Mn–Fe 6.3 per nm² at 2.57–2.76 Å, Mn–B 1.6 per nm² at 2.60 Å", "magnetism": ["bulk FeB is ferromagnetic, with 2.2 µB on Fe and 2.0 µB for each formula unit, which came lowest from 10 collinear starts in VASP's r²SCAN before it was relaxed, by 5 meV for each magnetic atom; longer and non-collinear orders weren't tried, and the real crystal's may differ", "in our DFT code's spheres, which differ from VASP's, its magnetic atoms nearest the interface have 1.8 to 2.6 µB on Fe, against 2.1 to 2.7 µB on Fe at the bare face; inside the slab they have 2.1 µB on Fe", "bulk MnAs is ferromagnetic, with 3.8 µB on Mn and 3.6 µB for each formula unit, which came lowest from 6 collinear starts in VASP's r²SCAN before it was relaxed, by 61 meV for each magnetic atom; longer and non-collinear orders weren't tried, and the real crystal's may differ", "in our DFT code's spheres, which differ from VASP's, its magnetic atoms nearest the interface have 3.4 to 3.9 µB on Mn, against 3.8 µB on Mn at the bare face; inside the slab they have 3.7 µB on Mn", "with spins started as in the bulk, the joined cell has 189.8 µB, and its parts 192.5"], "moments_of_the_structures_atoms_bohr_magnetons": [2.7, -0.12, -0.07, 2.24, 2.06, -0.05, -0.05, 2.15, 2.1, -0.05, -0.05, 2.1, 2.07, -0.05, -0.06, 2.05, 2.16, -0.06, -0.05, 2.09, 2.23, -0.03, -0.07, 2.6, 2.7, -0.11, -0.07, 2.23, 2.06, -0.05, -0.05, 2.13, 2.09, -0.05, -0.05, 2.08, 2.08, -0.05, -0.05, 2.11, 2.1, -0.06, -0.05, 2.16, 2.15, -0.06, -0.08, 1.87, 2.7, -0.11, -0.07, 2.24, 2.06, -0.05, -0.05, 2.15, 2.1, -0.05, -0.05, 2.1, 2.06, -0.05, -0.06, 2.05, 2.15, -0.05, -0.05, 2.17, 2.13, -0.03, -0.01, 2.58, 2.7, -0.11, -0.07, 2.24, 2.06, -0.05, -0.05, 2.13, 2.09, -0.05, -0.05, 2.08, 2.08, -0.05, -0.05, 2.12, 2.11, -0.06, -0.05, 2.28, 1.68, -0.06, -0.06, 1.83, -0.24, 3.88, 3.88, -0.16, -0.18, 3.71, 3.71, -0.17, -0.16, 3.74, 3.74, -0.15, -0.15, 3.86, 3.85, -0.06, -0.23, 3.88, 3.88, -0.16, -0.18, 3.7, 3.7, -0.17, -0.16, 3.62, 3.62, -0.15, -0.15, 3.45, 3.43, -0.03, -0.23, 3.88, 3.88, -0.16, -0.18, 3.7, 3.7, -0.16, -0.17, 3.7, 3.7, -0.18, -0.17, 3.8, 3.79, -0.1], "structure": {"cell_A": [[5.831, 0.0, 0.0], [0.0, 10.954, 0.0], [0.0, 0.0, 38.4]], "symbols": "Fe B B Fe Fe B B Fe Fe B B Fe Fe B B Fe Fe B B Fe Fe B B Fe Fe B B Fe Fe B B Fe Fe B B Fe Fe B B Fe Fe B B Fe Fe B B Fe Fe B B Fe Fe B B Fe Fe B B Fe Fe B B Fe Fe B B Fe Fe B B Fe Fe B B Fe Fe B B Fe Fe B B Fe Fe B B Fe Fe B B Fe Fe B B Fe As Mn Mn As As Mn Mn As As Mn Mn As As Mn Mn As As Mn Mn As As Mn Mn As As Mn Mn As As Mn Mn As As Mn Mn As As Mn Mn As As Mn Mn As As Mn Mn As", "substrate_atoms": 96, "positions_from_the_learned_potential_A": [[2.19, 3.72, 6.88], [0.73, 5.28, 6.9], [2.19, 0.2, 7.83], [0.73, 1.76, 7.85], [0.73, 4.5, 8.92], [2.19, 2.93, 8.94], [0.73, 2.54, 9.87], [2.19, 0.98, 9.89], [2.19, 3.72, 10.95], [0.73, 5.28, 10.97], [2.19, 0.2, 11.9], [0.73, 1.76, 11.92], [0.73, 4.5, 12.98], [2.19, 2.93, 13.0], [0.73, 2.54, 13.93], [2.19, 0.98, 13.95], [2.19, 3.72, 15.02], [0.73, 5.28, 15.04], [2.19, 0.2, 15.97], [0.73, 1.76, 15.99], [0.73, 4.5, 17.05], [2.19, 2.93, 17.07], [0.73, 2.54, 18.0], [2.19, 0.98, 18.02], [2.19, 9.2, 6.88], [0.73, 10.76, 6.9], [2.19, 5.67, 7.83], [0.73, 7.24, 7.85], [0.73, 9.97, 8.92], [2.19, 8.41, 8.94], [0.73, 8.02, 9.87], [2.19, 6.46, 9.89], [2.19, 9.2, 10.95], [0.73, 10.76, 10.97], [2.19, 5.67, 11.9], [0.73, 7.24, 11.92], [0.73, 9.97, 12.98], [2.19, 8.41, 13.0], [0.73, 8.02, 13.93], [2.19, 6.46, 13.95], [2.19, 9.2, 15.02], [0.73, 10.76, 15.04], [2.19, 5.67, 15.97], [0.73, 7.24, 15.99], [0.73, 9.97, 17.05], [2.19, 8.41, 17.07], [0.73, 8.02, 18.0], [2.19, 6.46, 18.02], [5.1, 3.72, 6.88], [3.64, 5.28, 6.9], [5.1, 0.2, 7.83], [3.64, 1.76, 7.85], [3.64, 4.5, 8.92], [5.1, 2.93, 8.94], [3.64, 2.54, 9.87], [5.1, 0.98, 9.89], [5.1, 3.72, 10.95], [3.64, 5.28, 10.97], [5.1, 0.2, 11.9], [3.64, 1.76, 11.92], [3.64, 4.5, 12.98], [5.1, 2.93, 13.0], [3.64, 2.54, 13.93], [5.1, 0.98, 13.95], [5.1, 3.72, 15.02], [3.64, 5.28, 15.04], [5.1, 0.2, 15.97], [3.64, 1.76, 15.99], [3.64, 4.5, 17.05], [5.1, 2.93, 17.07], [3.64, 2.54, 18.0], [5.1, 0.98, 18.02], [5.1, 9.2, 6.88], [3.64, 10.76, 6.9], [5.1, 5.67, 7.83], [3.64, 7.24, 7.85], [3.64, 9.97, 8.92], [5.1, 8.41, 8.94], [3.64, 8.02, 9.87], [5.1, 6.46, 9.89], [5.1, 9.2, 10.95], [3.64, 10.76, 10.97], [5.1, 5.67, 11.9], [3.64, 7.24, 11.92], [3.64, 9.97, 12.98], [5.1, 8.41, 13.0], [3.64, 8.02, 13.93], [5.1, 6.46, 13.95], [5.1, 9.2, 15.02], [3.64, 10.76, 15.04], [5.1, 5.67, 15.97], [3.64, 7.24, 15.99], [3.64, 9.97, 17.05], [5.1, 8.41, 17.07], [3.64, 8.02, 18.0], [5.1, 6.46, 18.02], [0.73, 7.19, 31.52], [5.1, 9.02, 30.44], [2.19, 9.02, 30.44], [3.64, 10.84, 29.36], [0.73, 9.02, 28.29], [5.1, 7.19, 27.21], [2.19, 7.19, 27.21], [3.64, 9.02, 26.13], [0.73, 7.19, 25.06], [5.1, 9.02, 23.98], [2.19, 9.02, 23.98], [3.64, 10.84, 22.9], [0.73, 9.02, 21.83], [5.1, 7.19, 20.75], [2.19, 7.19, 20.75], [3.64, 9.02, 19.67], [0.73, 10.84, 31.52], [5.1, 1.71, 30.44], [2.19, 1.71, 30.44], [3.64, 3.54, 29.36], [0.73, 1.71, 28.29], [5.1, 10.84, 27.21], [2.19, 10.84, 27.21], [3.64, 1.71, 26.13], [0.73, 10.84, 25.06], [5.1, 1.71, 23.98], [2.19, 1.71, 23.98], [3.64, 3.54, 22.9], [0.73, 1.71, 21.83], [5.1, 10.84, 20.75], [2.19, 10.84, 20.75], [3.64, 1.71, 19.67], [0.73, 3.54, 31.52], [5.1, 5.36, 30.44], [2.19, 5.36, 30.44], [3.64, 7.19, 29.36], [0.73, 5.36, 28.29], [5.1, 3.54, 27.21], [2.19, 3.54, 27.21], [3.64, 5.36, 26.13], [0.73, 3.54, 25.06], [5.1, 5.36, 23.98], [2.19, 5.36, 23.98], [3.64, 7.19, 22.9], [0.73, 5.36, 21.83], [5.1, 3.54, 20.75], [2.19, 3.54, 20.75], [3.64, 5.36, 19.67]], "relaxed_positions_A": [[2.19, 3.72, 6.88], [0.73, 5.28, 6.9], [2.19, 0.2, 7.83], [0.73, 1.76, 7.85], [0.73, 4.5, 8.92], [2.19, 2.93, 8.94], [0.73, 2.54, 9.87], [2.19, 0.98, 9.89], [2.19, 3.72, 10.95], [0.73, 5.28, 10.97], [2.19, 0.2, 11.9], [0.73, 1.76, 11.92], [0.73, 4.5, 12.98], [2.19, 2.93, 13.0], [0.73, 2.54, 13.93], [2.19, 0.99, 13.96], [2.18, 3.7, 15.04], [0.73, 5.28, 15.04], [2.19, 0.18, 15.97], [0.73, 1.74, 15.96], [0.73, 4.48, 17.02], [2.18, 2.96, 17.19], [0.73, 2.53, 17.93], [2.11, 0.91, 18.05], [2.19, 9.2, 6.88], [0.73, 10.76, 6.9], [2.19, 5.67, 7.83], [0.73, 7.24, 7.85], [0.73, 9.97, 8.92], [2.19, 8.41, 8.94], [0.73, 8.02, 9.87], [2.19, 6.46, 9.89], [2.19, 9.2, 10.95], [0.73, 10.76, 10.97], [2.19, 5.67, 11.9], [0.73, 7.24, 11.92], [0.73, 9.97, 12.98], [2.19, 8.41, 13.0], [0.73, 8.02, 13.93], [2.19, 6.46, 13.97], [2.18, 9.19, 15.01], [0.73, 10.76, 15.02], [2.19, 5.68, 15.99], [0.73, 7.25, 15.96], [0.73, 9.95, 17.01], [2.17, 8.46, 17.15], [0.73, 8.01, 18.05], [2.2, 6.54, 17.91], [5.1, 3.72, 6.88], [3.64, 5.28, 6.9], [5.1, 0.2, 7.83], [3.64, 1.76, 7.85], [3.64, 4.5, 8.92], [5.1, 2.93, 8.94], [3.64, 2.54, 9.87], [5.1, 0.98, 9.89], [5.1, 3.72, 10.95], [3.64, 5.28, 10.97], [5.1, 0.2, 11.9], [3.64, 1.76, 11.92], [3.64, 4.5, 12.98], [5.1, 2.93, 13.0], [3.64, 2.54, 13.93], [5.1, 0.99, 13.96], [5.11, 3.7, 15.04], [3.65, 5.27, 15.05], [5.1, 0.18, 15.96], [3.64, 1.75, 15.97], [3.64, 4.49, 17.06], [5.11, 2.96, 17.18], [3.65, 2.54, 17.92], [5.18, 0.91, 18.04], [5.1, 9.2, 6.88], [3.64, 10.76, 6.9], [5.1, 5.67, 7.83], [3.64, 7.24, 7.85], [3.64, 9.97, 8.92], [5.1, 8.41, 8.94], [3.64, 8.02, 9.87], [5.1, 6.46, 9.89], [5.1, 9.2, 10.95], [3.64, 10.76, 10.97], [5.1, 5.67, 11.9], [3.64, 7.24, 11.92], [3.64, 9.97, 12.98], [5.1, 8.41, 13.0], [3.64, 8.02, 13.92], [5.1, 6.46, 13.97], [5.11, 9.19, 15.01], [3.64, 10.76, 15.02], [5.1, 5.68, 15.99], [3.65, 7.28, 15.95], [3.65, 9.95, 16.98], [5.13, 8.46, 17.15], [3.65, 8.08, 18.05], [5.1, 6.54, 17.9], [0.76, 7.61, 31.32], [5.13, 9.44, 30.25], [2.22, 9.44, 30.25], [3.68, 11.26, 29.17], [0.76, 9.44, 28.09], [5.13, 7.61, 27.02], [2.22, 7.61, 27.02], [3.68, 9.44, 25.94], [0.76, 7.61, 24.86], [5.14, 9.39, 23.74], [2.22, 9.39, 23.74], [3.68, 11.24, 22.79], [0.76, 9.39, 21.54], [5.15, 7.67, 20.2], [2.21, 7.67, 20.21], [3.66, 9.89, 19.36], [0.76, 11.26, 31.32], [5.13, 2.14, 30.25], [2.22, 2.14, 30.25], [3.68, 3.96, 29.17], [0.76, 2.14, 28.09], [5.13, 11.26, 27.02], [2.22, 11.26, 27.02], [3.68, 2.14, 25.94], [0.76, 11.26, 24.86], [5.13, 2.13, 23.84], [2.22, 2.13, 23.84], [3.67, 3.97, 22.85], [0.76, 2.14, 21.74], [5.2, 11.28, 20.73], [2.15, 11.28, 20.75], [3.67, 2.07, 19.88], [0.76, 3.96, 31.32], [5.13, 5.79, 30.25], [2.22, 5.79, 30.25], [3.68, 7.61, 29.17], [0.76, 5.79, 28.09], [5.13, 3.96, 27.02], [2.22, 3.96, 27.02], [3.68, 5.79, 25.94], [0.76, 3.96, 24.86], [5.14, 5.84, 23.75], [2.21, 5.84, 23.75], [3.68, 7.62, 22.52], [0.76, 5.88, 21.58], [5.15, 3.97, 20.76], [2.19, 3.97, 20.76], [3.66, 5.54, 19.47]], "largest_force_eV_per_A": 0.057}, "notes_on_the_results": {"warnings": ["The comparison with measurements ranked the pairs of endings by their works of separation less the learned potential's costs of cutting their faces, and wasn't repeated with this ranking."]}, "run_times": ["structure search with the learned potential PET-MAD and D3 (144 atoms): 127 s on 16 vCPUs (Intel Xeon).", "r²SCAN+rVV10 relaxation of a slab in our DFT code, 6 runs (48 to 144 atoms): 144 to 4,217 s each on 16 vCPUs (Intel Xeon).", "r²SCAN+rVV10 single point of a slab in our DFT code, 2 runs (144 atoms): 634 to 982 s each on 60 vCPUs (Intel Xeon).", "r²SCAN+rVV10 single point of a slab in our DFT code, 3 runs (48 to 96 atoms): 115 to 315 s each on 16 vCPUs (Intel Xeon).", "r²SCAN+rVV10 single points of two or three slabs that differ in their far faces, for the ranking, in our DFT code (24 to 32 atoms): 91 s on 16 vCPUs (Intel Xeon)."]}